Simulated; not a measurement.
{"fragment": "SiH2Cl2", "formula": "SiH2Cl2", "face": "TiSi(210)", "about": "Part of a network of reactions for the thermal atomic layer deposition of TiSi on itself. The slab was cut from the crystal at rev-vdW-DF2's lattice (a = 6.520, b = 3.632, c = 4.994 Å), and is 8.2 Å thick, with its lowest 56% of atoms held and Si outermost. In rev-vdW-DF2 it had the lowest surface energy of 38 endings of 9 low-index faces that aren't polar, each in its smallest cell, at chemical potentials midway between those of the film's equilibria with its two neighbouring solids. In rev-vdW-DF2's tests of this slab with Cl, CO and an adatom, a finer k-mesh than the energies' moved an energy of adsorption by up to 0.005 eV (0.3%), a wider cell (where the site was the same) by 0.006 eV (0.4%), and more held layers by 0.03 eV (1.6%), where the percentages are of those energies' mean size.", "method": "Plane-wave PAW DFT. rev-vdW-DF2 made the structures and vibrations, from starts that learned potentials proposed, and r²SCAN+rVV10, optB88-vdW and RPBE are single points on those structures. optB88-vdW is close kin to rev-vdW-DF2, so their agreement shows little, and RPBE has no dispersion, so it binds large fragments too weakly. A star marks what is adsorbed. Each fragment is alone in its cell on a clean face, where a film that grows is crowded and rough. Energies are electronic, with no zero-point energy unless they say so. The slab is Ti32Si32, with its lowest 36 atoms held, in a cell of 0.97 nm² by 25 Å, with a dipole correction. Its k-mesh is 2×2 shifted for structures and 3×3 shifted for energies, which are extrapolated from a Gaussian smearing of 0.2 eV. Each energy had a search for lower electronic states. rev-vdW-DF2's also tested for a magnet, and the other methods have spin only where it found one. Free molecules and solids were relaxed in rev-vdW-DF2 too, in cells and meshes of their own, and each method has one cutoff for them and the slab. Atoms count as bonded within 1.22 times the sum of their covalent radii plus 0.1 Å, and hollows of different stacking aren't told apart. Wavenumbers are with the slab held still, so by the reduced mass the stretch of a bond to one of its atoms is too low, by up to about half where that atom is much the lighter.", "search": "The learned potential PET-MAD relaxed 112 starts, which were made by bringing the free molecule down onto the face, and as that could put its centre on the slab, 48 more that were docked. It then tried 64 changes to the lowest. Another learned potential relaxed 144 more starts. DFT relaxed 5 of the proposed structures.", "known_errors": ["Against 9 binding energies of H, O and small molecules on Ru, Rh and Ir, derived from measurements, the mean absolute error was 0.33 eV (29% of the mean size) in rev-vdW-DF2, 0.49 (43%) in r²SCAN+rVV10, 0.33 (29%) in optB88-vdW and 0.29 (25%) in RPBE. In rev-vdW-DF2, all of them were too strong. RPBE's error is mostly that of NH₃ and two alkanes, which it binds too weakly or not at all. In rev-vdW-DF2, 7 differences between them of over 0.2 eV (0.61 on average) were 25% off, and 100% had the right sign. So rev-vdW-DF2 missed our pass mark (0.2 eV and 25%, with differences under 50% off and 85% right in sign). Trends between faces are barely tested. No measured case had a halogen, a precursor or a large ligand, or was on Mo or a compound.", "A random 75 early fragments were searched again, about three times as hard and from another seed. In rev-vdW-DF2 that found a state over 0.1 eV lower (3% of a mean formation energy) in 6 of them, by at most 0.8 eV. The larger ones among them had had about 50 to 65 starts on PET-MAD, where later ones have 112."], "first_starts_that_became_something_else_on_PET-MAD": {"SiHCl2* + H*": 13, "SiH2Cl* + Cl*": 8, "SiH2* + 2 Cl*": 1}, "adsorption_energy_eV": {"reaction": "SiH2Cl2(g) → SiH2Cl2*", "rev-vdW-DF2": -1.51, "r²SCAN+rVV10": -1.48, "optB88-vdW": -1.44, "RPBE": -0.38, "range": "1.13 eV, 94% of their mean size (0.07 eV without RPBE)", "signs": "agree"}, "formation_energy_eV": {"reaction": "2 HCl(g) + SiH4(g) → SiH2Cl2* + 2 H2(g)", "rev-vdW-DF2": -3.1, "r²SCAN+rVV10": -3.14, "optB88-vdW": -3.09, "RPBE": -1.8, "range": "1.34 eV, 48% of their mean size (0.05 eV without RPBE)", "signs": "agree"}, "desorption": {"about": "Whole, by detailed balance with an ideal gas, assuming that every collision sticks with no barrier, on 15 sites a nm². It may react sooner. The adsorbate's atoms vibrate harmonically on a rigid slab, with imaginary modes and those under 50 cm⁻¹ raised to that, which understates the entropy of what is loosely bound.", "°C": [200, 300, 400], "rev-vdW-DF2_zero_point_change_on_adsorbing_eV": -0.02, "free_energy_of_adsorption_at_10_Pa_eV": {"rev-vdW-DF2": [-0.24, 0.02, 0.27], "r²SCAN+rVV10": [-0.21, 0.05, 0.31], "optB88-vdW": [-0.18, 0.08, 0.34]}, "log10_rate_constant_per_s": {"rev-vdW-DF2": [1.3, 4.0, 5.9], "r²SCAN+rVV10": [1.7, 4.3, 6.1], "optB88-vdW": [2.0, 4.6, 6.4], "range": [0.7, 0.6, 0.5]}, "unbound_at_this_structure_or_too_weakly_bound_for_a_rate_in": ["RPBE"]}, "in_rev-vdW-DF2": {"bonded": "Cl to 1 Ti (×2); Si to 2 Ti; H to 1 Ti", "bonds_to_the_slab_Å": {"Cl1–Ti(s)": [2.73], "Si2–Ti(s)": [2.51, 2.9], "H3–Ti(s)": [1.82], "Cl5–Ti(s)": [2.48]}, "own_bonds_Å": {"Cl1–Si2": 2.24, "Si2–H3": 1.69, "Si2–H4": 1.49, "Si2–Cl5": 2.29}, "bader_charge_e": -0.9, "bader_charges_e": {"Cl1": -0.72, "Si2": 1.68, "H3": -0.56, "H4": -0.62, "Cl5": -0.69}, "work_function_eV": {"clean": 4.59, "with_it": 4.79}, "d_band_centre_of_the_bonded_atoms_when_clean_eV": 1.03, "largest_move_of_a_slab_atom_Å": 0.21, "wavenumbers_cm-1": "64 82 103 139 154 188 272 304 326 540 667 791 1041 1465 2146", "poses_and_their_eV_above_it_on_the_structures_mesh": [["Cl to 1 Ti (×2); Si to 2 Ti; H to 1 Ti", 0.0], ["Si to 2 Si and 2 Ti; H to 1 Ti (×2); Cl to 1 Ti", 0.02], ["Cl to 1 Ti (×2); Si to 1 Si and 2 Ti; H to 1 Ti", 0.05], ["Si to 1 Si and 2 Ti; H to 1 Ti (×2)", 0.2]], "structure_Å": "Cl1 0.00 0.00 2.25; Si2 0.05 2.13 1.56; H3 1.58 1.92 0.88; H4 0.59 2.81 2.77; Cl5 -2.09 2.67 2.18; Ti(s) 0.27 -1.10 -0.23; Ti(s) 0.89 2.02 -0.80; Ti(s) -1.94 3.26 -0.22"}, "run_times": ["a search for a fragment's poses with the learned potential PET-MAD (69 atoms): 473 s on 16 vCPUs (AMD EPYC).", "relaxations with a learned potential, and not DFT (69 atoms): 13 s on one shared H100.", "rev-vdW-DF2 relaxation of a slab, 6 runs (64 to 69 atoms): 52 to 182 s each on 16 vCPUs (AMD EPYC, Intel Xeon).", "rev-vdW-DF2 single point on a slab, with a search for lower electronic states, 4 runs (64 to 69 atoms): 60 to 326 s each on 16 vCPUs (AMD EPYC, Intel Xeon).", "r²SCAN+rVV10 single point on a slab, with a search for lower electronic states, 2 runs (64 to 69 atoms): 98 to 346 s each on 16 vCPUs (AMD EPYC, Intel Xeon).", "optB88-vdW single point on a slab, with a search for lower electronic states, 2 runs (64 to 69 atoms): 44 to 72 s each on 16 vCPUs (Intel Xeon).", "RPBE single point on a slab, with a search for lower electronic states, 2 runs (64 to 69 atoms): 32 to 34 s each on 16 vCPUs (Intel Xeon).", "rev-vdW-DF2 force constants of an adsorbate by finite differences in the DFT code (69 atoms): 285 s on 16 vCPUs (AMD EPYC)."]}